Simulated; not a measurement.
{"series": "Re on Ga in β-Ga₂O₃", "what_changes": "the dopant's concentration, and with it the shape of its ordered array", "about": "These values are gathered from the members' own records, and the series may have further members that aren't given here. A pair of members is compared in the methods that have both. The methods disagree on it if two put it in opposite orders, each by more than any stated margin, and it's otherwise too close to tell if one is within that margin. Signs are counted likewise. A percentage is null where the mean size is within the margin. Agreement between methods doesn't show that they're right.", "quantities": [{"quantity": "free electrons for each dopant, with holes negative", "methods_and_checks": ["Plane-wave PAW calculations in VASP 6.6.1 (our patched build) of ordered supercells with the undoped lattice, on r²SCAN's structures (with rVV10 in a layered host), with no spin–orbit coupling. Our own script unfolds their bands onto the host's."], "members": [{"member": "1.67% of the Ga sites (6.3×10²⁰ cm⁻³)", "note": "It takes the site Ga 4i, beside 6 O. In r²SCAN, TASK and LAK it has a moment. In r²SCAN, TASK and LAK its own states pin the Fermi level, so its carriers are a rough estimate, which is very sensitive to its bonds and the k-mesh. In LAK it mixes so much with the band that its mass is rough.", "r²SCAN": 0.51, "TASK": 0.24, "LAK": 0.63}, {"member": "4.17% of the Ga sites (1.6×10²¹ cm⁻³)", "note": "It takes the site Ga 4i, beside 6 O. In HSE06, r²SCAN, TASK and LAK it has a moment. In r²SCAN, TASK and LAK its own states pin the Fermi level, so its carriers are a rough estimate, which is very sensitive to its bonds and the k-mesh. In HSE06 other states lie between the host's edges, so the cell's own gap is narrower.", "HSE06": 0.0, "r²SCAN": 0.22, "TASK": 0.03, "LAK": 0.19}, {"member": "8.33% of the Ga sites (3.2×10²¹ cm⁻³)", "note": "It takes the site Ga 4i, beside 6 O. In HSE06, r²SCAN, TASK and LAK it has a moment. In r²SCAN and LAK its own states pin the Fermi level, so its carriers are a rough estimate, which is very sensitive to its bonds and the k-mesh. In TASK a band edge isn't well defined. In HSE06 other states lie between the host's edges, so the cell's own gap is narrower.", "HSE06": 0.0, "r²SCAN": 0.13, "TASK": 0.0, "LAK": 0.1}], "agreement": {"margin": 0.15, "all methods": {"on_each_member's_sign": {"agree": 1, "disagree": 0, "too_close_to_tell": 2}, "on_each_pair's_order": {"agree": 2, "disagree": 0, "too_close_to_tell": 1}}, "TASK against r²SCAN": {"on_each_member's_sign": {"agree": 1, "disagree": 0, "too_close_to_tell": 2}, "on_each_pair's_order": {"agree": 2, "disagree": 0, "too_close_to_tell": 1}, "mean_difference": -0.197, "mean_absolute_difference_as_percent_of_the_mean_size": 68.6, "mean_absolute_difference_in_changes_between_members_as_percent_of_their_mean_size": 36.8}, "LAK against r²SCAN": {"on_each_member's_sign": {"agree": 2, "disagree": 0, "too_close_to_tell": 1}, "on_each_pair's_order": {"agree": 2, "disagree": 0, "too_close_to_tell": 1}, "mean_difference": 0.02, "mean_absolute_difference_as_percent_of_the_mean_size": 20.9, "mean_absolute_difference_in_changes_between_members_as_percent_of_their_mean_size": 39.5}, "HSE06 against r²SCAN": {"on_each_member's_sign": {"agree": 0, "disagree": 0, "too_close_to_tell": 2}, "on_each_pair's_order": {"agree": 0, "disagree": 0, "too_close_to_tell": 1}, "mean_difference": -0.175, "mean_absolute_difference_as_percent_of_the_mean_size": 100.0, "mean_absolute_difference_in_changes_between_members_as_percent_of_their_mean_size": null}}}, {"quantity": "the gap between the cell's own filled and empty bands, at the undoped lattice, in eV", "methods_and_checks": ["Plane-wave PAW calculations in VASP 6.6.1 (our patched build) of ordered supercells with the undoped lattice, on r²SCAN's structures (with rVV10 in a layered host), with no spin–orbit coupling. Our own script unfolds their bands onto the host's. It's over the k-points that were run, and counts the dopant's own bands. It's negative where they overlap, and isn't given where the carriers are clearly free or a band is partly filled. "], "members": [{"member": "1.67% of the Ga sites (6.3×10²⁰ cm⁻³)", "note": "It takes the site Ga 4i, beside 6 O. In r²SCAN, TASK and LAK it has a moment. In r²SCAN, TASK and LAK its own states pin the Fermi level, so its carriers are a rough estimate, which is very sensitive to its bonds and the k-mesh. In LAK it mixes so much with the band that its mass is rough."}, {"member": "4.17% of the Ga sites (1.6×10²¹ cm⁻³)", "note": "It takes the site Ga 4i, beside 6 O. In HSE06, r²SCAN, TASK and LAK it has a moment. In r²SCAN, TASK and LAK its own states pin the Fermi level, so its carriers are a rough estimate, which is very sensitive to its bonds and the k-mesh. In HSE06 other states lie between the host's edges, so the cell's own gap is narrower.", "HSE06": 0.199}, {"member": "8.33% of the Ga sites (3.2×10²¹ cm⁻³)", "note": "It takes the site Ga 4i, beside 6 O. In HSE06, r²SCAN, TASK and LAK it has a moment. In r²SCAN and LAK its own states pin the Fermi level, so its carriers are a rough estimate, which is very sensitive to its bonds and the k-mesh. In TASK a band edge isn't well defined. In HSE06 other states lie between the host's edges, so the cell's own gap is narrower.", "HSE06": 0.274, "TASK": -0.101}]}, {"quantity": "the change in the gap between the host's band edges, at the undoped lattice, in eV", "methods_and_checks": ["Plane-wave PAW calculations in VASP 6.6.1 (our patched build) of ordered supercells with the undoped lattice, on r²SCAN's structures (with rVV10 in a layered host), with no spin–orbit coupling. Our own script unfolds their bands onto the host's. None of these functionals has the carriers' dynamical screening, which narrows a real doped crystal's gap, and only the hybrid has part of their exchange. The gap's narrowing by carriers missed our check: for Si in β-Ga₂O₃ and Zn in GaAs, HSE06 gave only about 12% of that inferred from measurements, and the meta-GGAs about 5%. For 11 isovalent dopants in tetrahedral hosts and In₂O₃, HSE06's change of gap, with the lattice free, always had the measured sign, and a median error of 0.02 eV, or 18% (15 to 34% in the meta-GGAs). It missed our check on the differences between one host's dopants. The array's shape matters. For 147 dopants in two shapes of cell, scaled to one concentration, r²SCAN's change of gap differed by a median of 0.012 eV (28% of it), and for one in ten by over 0.04 eV, or more than its own size. The edges are the host's own, at a point 0.70 Å⁻¹ from Γ and at Γ, and each is the mean of any states that the dopant splits, at one k-point of the cell. Its own states, a split-off one or another valley may lie further into the gap."], "members": [{"member": "1.67% of the Ga sites (6.3×10²⁰ cm⁻³)", "note": "It takes the site Ga 4i, beside 6 O. In r²SCAN, TASK and LAK it has a moment. In r²SCAN, TASK and LAK its own states pin the Fermi level, so its carriers are a rough estimate, which is very sensitive to its bonds and the k-mesh. In LAK it mixes so much with the band that its mass is rough.", "r²SCAN": 0.045, "TASK": 0.042, "LAK": 0.043}, {"member": "4.17% of the Ga sites (1.6×10²¹ cm⁻³)", "note": "It takes the site Ga 4i, beside 6 O. In HSE06, r²SCAN, TASK and LAK it has a moment. In r²SCAN, TASK and LAK its own states pin the Fermi level, so its carriers are a rough estimate, which is very sensitive to its bonds and the k-mesh. In HSE06 other states lie between the host's edges, so the cell's own gap is narrower.", "HSE06": 0.157, "r²SCAN": 0.132, "TASK": 0.087, "LAK": 0.13}, {"member": "8.33% of the Ga sites (3.2×10²¹ cm⁻³)", "note": "It takes the site Ga 4i, beside 6 O. In HSE06, r²SCAN, TASK and LAK it has a moment. In r²SCAN and LAK its own states pin the Fermi level, so its carriers are a rough estimate, which is very sensitive to its bonds and the k-mesh. In TASK a band edge isn't well defined. In HSE06 other states lie between the host's edges, so the cell's own gap is narrower.", "HSE06": 0.311, "r²SCAN": 0.266, "LAK": 0.254}], "agreement": {"margin": 0.01, "all methods": {"on_each_member's_sign": {"agree": 3, "disagree": 0}, "on_each_pair's_order": {"agree": 3, "disagree": 0}}, "LAK against r²SCAN": {"on_each_member's_sign": {"agree": 3, "disagree": 0}, "on_each_pair's_order": {"agree": 3, "disagree": 0}, "mean_difference": -0.00533, "mean_absolute_difference_as_percent_of_the_mean_size": 3.6, "mean_absolute_difference_in_changes_between_members_as_percent_of_their_mean_size": 4.5}, "TASK against r²SCAN": {"on_each_member's_sign": {"agree": 2, "disagree": 0}, "on_each_pair's_order": {"agree": 1, "disagree": 0}, "mean_difference": -0.024, "mean_absolute_difference_as_percent_of_the_mean_size": 27.1, "mean_absolute_difference_in_changes_between_members_as_percent_of_their_mean_size": 48.3}, "HSE06 against r²SCAN": {"on_each_member's_sign": {"agree": 2, "disagree": 0}, "on_each_pair's_order": {"agree": 1, "disagree": 0}, "mean_difference": 0.035, "mean_absolute_difference_as_percent_of_the_mean_size": 17.6, "mean_absolute_difference_in_changes_between_members_as_percent_of_their_mean_size": 14.9}}}, {"quantity": "the change in the gap once the lattice is free, in eV", "methods_and_checks": ["Plane-wave PAW calculations in VASP 6.6.1 (our patched build) of ordered supercells with the undoped lattice, on r²SCAN's structures (with rVV10 in a layered host), with no spin–orbit coupling. Our own script unfolds their bands onto the host's. None of these functionals has the carriers' dynamical screening, which narrows a real doped crystal's gap, and only the hybrid has part of their exchange. The gap's narrowing by carriers missed our check: for Si in β-Ga₂O₃ and Zn in GaAs, HSE06 gave only about 12% of that inferred from measurements, and the meta-GGAs about 5%. For 11 isovalent dopants in tetrahedral hosts and In₂O₃, HSE06's change of gap, with the lattice free, always had the measured sign, and a median error of 0.02 eV, or 18% (15 to 34% in the meta-GGAs). It missed our check on the differences between one host's dopants. The array's shape matters. For 147 dopants in two shapes of cell, scaled to one concentration, r²SCAN's change of gap differed by a median of 0.012 eV (28% of it), and for one in ten by over 0.04 eV, or more than its own size. The edges are the host's own, at a point 0.70 Å⁻¹ from Γ and at Γ, and each is the mean of any states that the dopant splits, at one k-point of the cell. Its own states, a split-off one or another valley may lie further into the gap. To that is added the undoped host's change of gap, in r²SCAN, under the strain that would free the doped cell."], "members": [{"member": "1.67% of the Ga sites (6.3×10²⁰ cm⁻³)", "note": "It takes the site Ga 4i, beside 6 O. In r²SCAN, TASK and LAK it has a moment. In r²SCAN, TASK and LAK its own states pin the Fermi level, so its carriers are a rough estimate, which is very sensitive to its bonds and the k-mesh. In LAK it mixes so much with the band that its mass is rough.", "r²SCAN": 0.0, "TASK": -0.004, "LAK": -0.003}, {"member": "4.17% of the Ga sites (1.6×10²¹ cm⁻³)", "note": "It takes the site Ga 4i, beside 6 O. In HSE06, r²SCAN, TASK and LAK it has a moment. In r²SCAN, TASK and LAK its own states pin the Fermi level, so its carriers are a rough estimate, which is very sensitive to its bonds and the k-mesh. In HSE06 other states lie between the host's edges, so the cell's own gap is narrower.", "HSE06": 0.067, "r²SCAN": 0.042, "TASK": -0.003, "LAK": 0.041}, {"member": "8.33% of the Ga sites (3.2×10²¹ cm⁻³)", "note": "It takes the site Ga 4i, beside 6 O. In HSE06, r²SCAN, TASK and LAK it has a moment. In r²SCAN and LAK its own states pin the Fermi level, so its carriers are a rough estimate, which is very sensitive to its bonds and the k-mesh. In TASK a band edge isn't well defined. In HSE06 other states lie between the host's edges, so the cell's own gap is narrower.", "HSE06": 0.142, "r²SCAN": 0.097, "LAK": 0.085}], "agreement": {"margin": 0.01, "all methods": {"on_each_member's_sign": {"agree": 1, "disagree": 0, "too_close_to_tell": 2}, "on_each_pair's_order": {"agree": 2, "disagree": 0, "too_close_to_tell": 1}}, "LAK against r²SCAN": {"on_each_member's_sign": {"agree": 2, "disagree": 0, "too_close_to_tell": 1}, "on_each_pair's_order": {"agree": 3, "disagree": 0}, "mean_difference": -0.00533, "mean_absolute_difference_as_percent_of_the_mean_size": 11.5, "mean_absolute_difference_in_changes_between_members_as_percent_of_their_mean_size": 11.3}, "TASK against r²SCAN": {"on_each_member's_sign": {"agree": 0, "disagree": 0, "too_close_to_tell": 2}, "on_each_pair's_order": {"agree": 0, "disagree": 0, "too_close_to_tell": 1}, "mean_difference": -0.0245, "mean_absolute_difference_as_percent_of_the_mean_size": 116.7, "mean_absolute_difference_in_changes_between_members_as_percent_of_their_mean_size": 97.6}, "HSE06 against r²SCAN": {"on_each_member's_sign": {"agree": 2, "disagree": 0}, "on_each_pair's_order": {"agree": 1, "disagree": 0}, "mean_difference": 0.035, "mean_absolute_difference_as_percent_of_the_mean_size": 50.4, "mean_absolute_difference_in_changes_between_members_as_percent_of_their_mean_size": 36.4}}}, {"quantity": "the Fermi level's depth into the conduction band, in eV", "methods_and_checks": ["Plane-wave PAW calculations in VASP 6.6.1 (our patched build) of ordered supercells with the undoped lattice, on r²SCAN's structures (with rVV10 in a layered host), with no spin–orbit coupling. Our own script unfolds their bands onto the host's. The rise of the absorption edge, or of the Fermi level over the valence edge, missed our check: for 10 donors in oxides and GaN, HSE06's was always above the measured one, by a median of 0.24 eV, or 82%, and the meta-GGAs' by 0.23 to 0.29 eV. It had the right order in 39 of the 41 pairs of one lab's samples that differ by over 0.05 eV. Between two shapes of cell, for 120 donors and acceptors in r²SCAN, the dopant's effect on the Fermi level differed by a median of 0.006 eV (2% of its depth), and for one in ten by over 0.04 eV (9%). Its effect on the mass differed by under 4% of the mass for nine in ten."], "members": [{"member": "1.67% of the Ga sites (6.3×10²⁰ cm⁻³)", "note": "It takes the site Ga 4i, beside 6 O. In r²SCAN, TASK and LAK it has a moment. In r²SCAN, TASK and LAK its own states pin the Fermi level, so its carriers are a rough estimate, which is very sensitive to its bonds and the k-mesh. In LAK it mixes so much with the band that its mass is rough.", "r²SCAN": 0.573, "TASK": 0.33, "LAK": 0.61}, {"member": "4.17% of the Ga sites (1.6×10²¹ cm⁻³)", "note": "It takes the site Ga 4i, beside 6 O. In HSE06, r²SCAN, TASK and LAK it has a moment. In r²SCAN, TASK and LAK its own states pin the Fermi level, so its carriers are a rough estimate, which is very sensitive to its bonds and the k-mesh. In HSE06 other states lie between the host's edges, so the cell's own gap is narrower.", "r²SCAN": 0.587, "TASK": 0.159, "LAK": 0.527}, {"member": "8.33% of the Ga sites (3.2×10²¹ cm⁻³)", "note": "It takes the site Ga 4i, beside 6 O. In HSE06, r²SCAN, TASK and LAK it has a moment. In r²SCAN and LAK its own states pin the Fermi level, so its carriers are a rough estimate, which is very sensitive to its bonds and the k-mesh. In TASK a band edge isn't well defined. In HSE06 other states lie between the host's edges, so the cell's own gap is narrower.", "r²SCAN": 0.649, "LAK": 0.551}], "agreement": {"margin": 0.03, "all methods": {"on_each_member's_sign": {"agree": 3, "disagree": 0}, "on_each_pair's_order": {"agree": 0, "disagree": 1, "too_close_to_tell": 2}}, "LAK against r²SCAN": {"on_each_member's_sign": {"agree": 3, "disagree": 0}, "on_each_pair's_order": {"agree": 0, "disagree": 1, "too_close_to_tell": 2}, "mean_difference": -0.0403, "mean_absolute_difference_as_percent_of_the_mean_size": 10.8, "mean_absolute_difference_in_changes_between_members_as_percent_of_their_mean_size": 177.6}, "TASK against r²SCAN": {"on_each_member's_sign": {"agree": 2, "disagree": 0}, "on_each_pair's_order": {"agree": 0, "disagree": 0, "too_close_to_tell": 1}, "mean_difference": -0.335, "mean_absolute_difference_as_percent_of_the_mean_size": 57.8, "mean_absolute_difference_in_changes_between_members_as_percent_of_their_mean_size": null}}}, {"quantity": "the rise of the vertical absorption edge with electrons, at the undoped lattice, in eV", "methods_and_checks": ["Plane-wave PAW calculations in VASP 6.6.1 (our patched build) of ordered supercells with the undoped lattice, on r²SCAN's structures (with rVV10 in a layered host), with no spin–orbit coupling. Our own script unfolds their bands onto the host's. None of these functionals has the carriers' dynamical screening, which narrows a real doped crystal's gap, and only the hybrid has part of their exchange. The rise of the absorption edge, or of the Fermi level over the valence edge, missed our check: for 10 donors in oxides and GaN, HSE06's was always above the measured one, by a median of 0.24 eV, or 82%, and the meta-GGAs' by 0.23 to 0.29 eV. It had the right order in 39 of the 41 pairs of one lab's samples that differ by over 0.05 eV."], "members": [{"member": "1.67% of the Ga sites (6.3×10²⁰ cm⁻³)", "note": "It takes the site Ga 4i, beside 6 O. In r²SCAN, TASK and LAK it has a moment. In r²SCAN, TASK and LAK its own states pin the Fermi level, so its carriers are a rough estimate, which is very sensitive to its bonds and the k-mesh. In LAK it mixes so much with the band that its mass is rough.", "r²SCAN": 0.615, "TASK": 0.366, "LAK": 0.65}, {"member": "4.17% of the Ga sites (1.6×10²¹ cm⁻³)", "note": "It takes the site Ga 4i, beside 6 O. In HSE06, r²SCAN, TASK and LAK it has a moment. In r²SCAN, TASK and LAK its own states pin the Fermi level, so its carriers are a rough estimate, which is very sensitive to its bonds and the k-mesh. In HSE06 other states lie between the host's edges, so the cell's own gap is narrower.", "r²SCAN": 0.71, "TASK": 0.236, "LAK": 0.649}, {"member": "8.33% of the Ga sites (3.2×10²¹ cm⁻³)", "note": "It takes the site Ga 4i, beside 6 O. In HSE06, r²SCAN, TASK and LAK it has a moment. In r²SCAN and LAK its own states pin the Fermi level, so its carriers are a rough estimate, which is very sensitive to its bonds and the k-mesh. In TASK a band edge isn't well defined. In HSE06 other states lie between the host's edges, so the cell's own gap is narrower.", "r²SCAN": 0.892, "LAK": 0.784}], "agreement": {"margin": 0.03, "all methods": {"on_each_member's_sign": {"agree": 3, "disagree": 0}, "on_each_pair's_order": {"agree": 2, "disagree": 1}}, "LAK against r²SCAN": {"on_each_member's_sign": {"agree": 3, "disagree": 0}, "on_each_pair's_order": {"agree": 2, "disagree": 0, "too_close_to_tell": 1}, "mean_difference": -0.0447, "mean_absolute_difference_as_percent_of_the_mean_size": 9.2, "mean_absolute_difference_in_changes_between_members_as_percent_of_their_mean_size": 51.6}, "TASK against r²SCAN": {"on_each_member's_sign": {"agree": 2, "disagree": 0}, "on_each_pair's_order": {"agree": 0, "disagree": 1}, "mean_difference": -0.361, "mean_absolute_difference_as_percent_of_the_mean_size": 54.6, "mean_absolute_difference_in_changes_between_members_as_percent_of_their_mean_size": 236.8}}}, {"quantity": "the lattice's mean linear strain over the dopants' density, in Å³", "methods_and_checks": ["r²SCAN in VASP 6.6.1 (our patched build): the stress of an ordered supercell, relaxed at the undoped lattice, over the host's stiffness. Against measured lattices, for 17 dopants in Si, Ge, diamond, GaAs, GaSb and two oxides, the median error in the strain over the dopants' density was 0.25 Å³, or 9%, with every sign right, which passed our check. In those oxides, Nb's in SrTiO₃ was 1% too large, and Sn's in In₂O₃ 37% too small. It has no layered host. "], "members": [{"member": "1.67% of the Ga sites (6.3×10²⁰ cm⁻³)", "note": "It takes the site Ga 4i, beside 6 O. In r²SCAN, TASK and LAK it has a moment. In r²SCAN, TASK and LAK its own states pin the Fermi level, so its carriers are a rough estimate, which is very sensitive to its bonds and the k-mesh. In LAK it mixes so much with the band that its mass is rough.", "r²SCAN": 3.09}, {"member": "4.17% of the Ga sites (1.6×10²¹ cm⁻³)", "note": "It takes the site Ga 4i, beside 6 O. In HSE06, r²SCAN, TASK and LAK it has a moment. In r²SCAN, TASK and LAK its own states pin the Fermi level, so its carriers are a rough estimate, which is very sensitive to its bonds and the k-mesh. In HSE06 other states lie between the host's edges, so the cell's own gap is narrower.", "r²SCAN": 2.46}, {"member": "8.33% of the Ga sites (3.2×10²¹ cm⁻³)", "note": "It takes the site Ga 4i, beside 6 O. In HSE06, r²SCAN, TASK and LAK it has a moment. In r²SCAN and LAK its own states pin the Fermi level, so its carriers are a rough estimate, which is very sensitive to its bonds and the k-mesh. In TASK a band edge isn't well defined. In HSE06 other states lie between the host's edges, so the cell's own gap is narrower.", "r²SCAN": 2.33}]}]}